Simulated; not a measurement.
{"formula": "ZnSiAsP", "space_group": "I2_12_12_1", "property": "point defect", "of": {"defect": "Zn vacancy"}, "method": {"name": "HSE06 supercell at one k-point, with the atoms held where r²SCAN left them after a search in PBEsol, and corrected for its size", "program": "VASP 6.6.1, with our DFT code for the band gap and the permittivities, and pydefect 0.10.1 for the correction"}, "notes": ["The remaining notes are on the crystal's structure and ground state.", "The gap in r²SCAN is typically 20 to 30% too narrow, by our tests."], "caution": "Some of these results are doubtful; see the notes after them.", "structure": {"cell": {"a": 5.471, "b": 5.509, "c": 10.694}, "sites": [["Zn", "4c", 0, 0.25, 0.1175], ["Si", "4c", 0, 0.25, 0.6213], ["As", "4a", 0.26, 0, 0.25], ["P", "4b", 0.25, 0.5197, 0]], "relaxed_in": "r²SCAN", "starting_structure": "a calculated one from the Materials Project"}, "values": {"host_band_gap_eV": 1.81, "stable_charges": [2, -2], "further_charges_may_be_stable": true, "transition_levels": [{"charges": "+2/-2", "above_valence_band_eV": 0.26, "below_conduction_band_eV": 1.56}]}, "ground_state": {"method": "r²SCAN", "program": "our DFT code", "energy_above_hull_meV_per_atom": 8, "magnetic_order": "none"}, "notes_on_the_results": {"notes": ["Charges from +2 to −2 were calculated, in a supercell of 48 atoms whose images lie 10.2 Å apart. There, at one mean-value k-point, away from Γ, VASP relaxed 20 defect structures with PBEsol, and then, with r²SCAN, the best at each charge that the defect held. A relaxation stops, often at its first step in the second functional, once it is predicted to gain under 4 meV more in the first or 8 meV in the second, and that gain is counted. One that runs out of steps may have up to 50 meV left. The size correction (after Kumagai and Oba) uses a static permittivity of 11.9.", "VASP then ran HSE06 on four of the defect's structures and on the perfect cell, with the atoms held. Those are the states that were stable in r²SCAN or might become so, and the hybrid hasn't tested any other charge. The valence-band top is the perfect cell's highest level, moved by r²SCAN's step from its k-point to the true top, and the gap of 1.8 eV is HSE06's by our DFT code.", "As the Fermi level rises through the gap, the defect's charge goes from +2 to −2. (+2/−2) lies 0.26 eV above the valence-band top and 1.56 eV below the conduction-band bottom. It takes more than one electron at once (negative U), and there the charge +1 lies 0.20 eV higher, 0 lies 0.32 eV higher by a hydrogen-like estimate and −1 lies 0.10 eV higher by a hydrogen-like estimate.", "Counting from the valence-band top, the study from r²SCAN's energies, in the same gap, has (+2/−2) at 0.26 eV.", "At a charge of −2, its 2 nearest P (at first 2.38 Å away) move about 0.1 Å inwards, and its 2 nearest As (at first 2.44 Å away) move about 0.25 Å inwards. At a charge of +2, one As atom nearby moves 2.2 Å, into the empty site, and then has 2 P at 2.45 Å and 1 As at 2.50 Å.", "At a charge of 0 or above, the vacancy's holes can bond the anions around it in many ways. So further starting structures brought those anions together, or moved one towards the empty site. The most promising new structures, if any, were also relaxed in r²SCAN, and count where it finds them clearly lower. A still lower one isn't ruled out. That near the valence-band top, and at so high a charge, (+2/−2) may not lie in the gap at all, given the error of the correction for the cell's size.", "At a charge of +2 it has in effect become As on Zn's site beside a vacancy of As. No barrier to that change was calculated, so a plain vacancy may persist, with other levels. Only the nearest neighbours are listed, so longer bonds may be left out.", "The study in r²SCAN has these doubts, which the hybrid hasn't tested. With the Fermi level at the valence-band top, Si on Zn's site and a distant vacancy of Si together cost 1.2 eV less, so there this vacancy may turn into such a pair."], "on_the_method": {"known_error": "This sort of defect wasn't checked systematically, but donors' levels deeper than 0.1 eV were 0.3 eV from measured ones on average, and anion vacancies' 0.5 eV."}}, "run_times": {"this_property": ["Our DFT code, r²SCAN single point (8 atoms, 72 k-points): 11 s on 4 vCPUs (Intel Xeon Platinum 8259CL).", "Our DFT code, HSE06 single point with band energies (8 atoms, 5×5×5 k-mesh, bands at 3 k-points): 69 s on 16 vCPUs (AMD EPYC).", "Our DFT code, r²SCAN single point with band energies (8 atoms, 128 k-points, bands at 4 k-points): 10 s on 4 vCPUs (AMD EPYC).", "Our DFT code, r²SCAN DFPT Γ-point phonons, permittivity and Born charges with their ground state (8 atoms, 128 k-points, 432-point k-mesh for the density and further k-points of its own for the field's response): 43 s on 16 vCPUs (AMD EPYC).", "pydefect, finite-size charge corrections, 17 runs: 2 s each on 4 vCPUs, summing to 34 s.", "Its runs, timed or not, include those on the perfect crystal, and the semilocal search for the defect's structures."]}}